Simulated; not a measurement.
{"formula": "Pt2CuZn8", "space_group": "Immm", "property": "orbital make-up of the electronic states", "method": {"name": "r²SCAN, with Löwdin's projections of the states", "program": "our DFT code", "known_error": "In our tests on 61 crystals, our DFT code and VASP agreed within 0.05 eV on a centre and 1 point on a share nine times in ten, but another choice of orbitals often changes a share by 10 to 60% of itself, and typically moves a centre by 0.1 eV, or by 0.3 for an early metal's d and 0.7 for a metal's p."}, "notes": ["Our DFT code projects the states on free atoms' orbitals, made orthogonal by Löwdin's method, and our own script averages over energy, so counts and shares are approximate.", "A shell's centre is the mean energy of the middle 80% of its filled states, over all its element's atoms, and its marks are the means around their 10% and 90% points. Its count includes its share of the bonds, so a formally empty shell has one too.", "In our tests against measurement (in arXiv:1505.05245 and arXiv:2007.11150), r²SCAN put the d states of Zn and Cd 1.6 to 3.2 eV too high.", "Energies are from the Fermi level, and states are counted down to −12 eV, or −17 for Zn 3d. A shell may have gaps between its marks, so its centre is a mean and needn't be a level. Weight in a distant band can pull a mark far out, and the centre too.", "Densities of states are of both spins, and are converged to about 5%, except beside narrow peaks and in dips. Those at the Fermi level are averaged over about 0.1 eV, so beside a steep edge they take in its tail.", "These states are calculated without spin–orbit coupling, which would split Pt 5d."], "caution": "Some of these results are doubtful; see the notes after them.", "values": {"filled_shells": {"Pt 5d": {"electrons_per_atom": 9.4, "centre_eV": -3.68, "lower_mark_eV": -6.3, "upper_mark_eV": -2.2}, "Cu 3d": {"electrons_per_atom": 9.8, "centre_eV": -3.44, "lower_mark_eV": -4.5, "upper_mark_eV": -2.8}, "Zn 3d": {"electrons_per_atom": 10.0, "centre_eV": -7.62, "lower_mark_eV": -8.2, "upper_mark_eV": -6.9}}, "states_at_the_fermi_level_per_eV_per_atom": 0.25, "mean_states_per_eV_per_atom_in_ranges_from_the_fermi_level": {"−1.5 to 0 eV": 0.3, "−0.3 to 0 eV": 0.28, "0 to 0.3 eV": 0.25, "0 to 1.5 eV": 0.23}, "shares_at_the_fermi_level_percent": {"Pt 5d": 12, "Cu 3d": 2, "Zn 3d": 2, "the rest": 84}, "states_at_the_fermi_level_per_eV_per_atom_of_its_element": {"Pt 5d": 0.16, "Cu 3d": 0.067, "Zn 3d": 0.006}}, "structure": {"cell": {"a": 4.127, "b": 7.22, "c": 10.613}, "sites": [["Pt", "4i", 0, 0, 0.2882], ["Cu", "2a", 0, 0, 0], ["Zn", "4h", 0, 0.1846, 0.5], ["Zn", "4j", 0.5, 0, 0.1349], ["Zn", "8l", 0, 0.2923, 0.1481]], "relaxed_in": "r²SCAN", "starting_structure": "a calculated one from the Alexandria database"}, "ground_state": {"method": "r²SCAN", "program": "our DFT code", "energy_above_hull_meV_per_atom": 48, "magnetic_order": "none"}, "notes_on_the_results": {"notes": ["Within 1.5 eV of the Fermi level the density of states, per eV and atom and averaged over about 0.1 eV, is highest (0.33) at −1.10 eV. Within 1.5 eV of the Fermi level it is lowest (0.21) at +1.05 eV.", "The rest of the states lies in shells that aren't named, such as most elements' outer s, or in no orbital, as between the atoms. At the Fermi level it is so large that the named shells are a poor description. Most metals' empty p shells aren't projected on, so their neighbours' counts and shares take in part of that weight."]}, "run_times": {"this_property": ["Our DFT code, r²SCAN single point with density of states (11 atoms, 10×10×10 k-mesh, 18×18×18 k-mesh for the density of states): 83 s on 16 vCPUs (AMD EPYC)."]}}